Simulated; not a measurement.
{"series": "Wet etching of GeH₂(SiH₃)–SiH₃, with 3 further water molecules", "what_changes": "the etchant", "about": "These values are gathered from the members' own records, and the series may have further members that aren't given here. A pair of members is compared in the methods that have both. The methods disagree on it if two put it in opposite orders, each by more than any stated margin, and it's otherwise too close to tell if one is within that margin. Signs are counted likewise. A percentage is null where the mean size is within the margin. Agreement between methods doesn't show that they're right.", "quantities": [{"quantity": "the free-energy barrier at 25 °C, in kJ/mol, as the largest rise from the separate reactants, their complex or an intermediate", "methods_and_checks": ["Each cluster is a free molecule, whose name gives the bond that breaks after a dash, or as atoms 1 and 2 of its SMILES, and one step's rate isn't a film's etch rate. The functionals' values are def2-TZVPD single points by PySCF 2.15.1, in SMD water unless another continuum is named, on B3LYP-D4's structures, which a learned potential proposed, and with B3LYP-D4's vibrations. Any CCSD(T) is Psi4 1.11's DLPNO, with MP2's correction to the basis limit and ωB97M-V's solvation. The separate reactants are the cluster alone, and the etchant with its waters, each at 1 mol/L but for water, which is pure. Every method's barrier is along the path whose top is the lowest found by ωB97M-V, though it may start from a minimum beside that path, and every method's highest free energy is on that same path, which needn't be the lowest by the other methods. These calculations missed their check against measurements. ωB97M-V's barriers are 13 kJ/mol (17%) off on average for molecules in water, and order 49 of 53 clearly different pairs rightly, but its differences are about as far off as the measured ones are large. Against films' etch rates it's 27 kJ/mol (30%) off for Si, Ge and their compounds, and 44 (54%) too low for metals' oxides. It orders only 24 of 35 clear pairs of films rightly, and wrongly makes nitride faster than silica in dilute HF, and Ge slower than Si in H₂O₂.", {"for": ["OH⁻", "H₃O⁺ (hydrolysis)", "water, helped by HF", "water, helped by F⁻", "water, helped by H₃PO₄", "water, helped by NH₃", "water, helped by ethylenediamine", "OH⁻ with N(CH₃)₄⁺"], "about": "Water's own path also runs in such a bath, so a barrier above water's doesn't mean that this etchant slows the step."}, {"for": ["two HF", "HF with H₃O⁺", "F⁻ with NH₄⁺", "HF₂⁻ with NH₄⁺", "HF with HCl", "HF with acetic acid", "HCl", "OH⁻ with N(CH₃)₄⁺", "H₂O₂ with H₃O⁺, as an oxidant", "H₂O₂ with HF, as an oxidant", "H₂O₂ with F⁻, as an oxidant", "H₂O₂ with NH₃, as an oxidant", "H₂O₂ with HCl, as an oxidant", "peracetic acid with HF, as an oxidant", "H₂SO₅, as an oxidant"], "about": "The etchant's parts start together, and the cost of bringing them together from a dilute bath is left out."}, {"for": ["H₂O₂, as an oxidant", "HO₂⁻, as an oxidant", "peracetic acid, as an oxidant", "H₂O₂ with H₃O⁺, as an oxidant", "H₂O₂ with HF, as an oxidant", "H₂O₂ with F⁻, as an oxidant", "H₂O₂ with NH₃, as an oxidant", "H₂O₂ with HCl, as an oxidant", "peracetic acid with HF, as an oxidant", "H₂SO₅, as an oxidant"], "about": "In our oxidations by peroxides, ωB97M-V is on average 14 kJ/mol (about 12% of the barrier) above CCSD(T) at 100 highest saddles whose O–O is over 1.7 Å, by up to 49, but on average level with it at 292 shorter ones. So a barrier with a long O–O is probably too high, and its choice between two mechanisms with unlike O–O lengths is unreliable."}, {"for": ["H₂O₂, as an oxidant", "HO₂⁻, as an oxidant", "peracetic acid, as an oxidant", "H₂O₂ with H₃O⁺, as an oxidant", "H₂O₂ with HF, as an oxidant", "H₂O₂ with F⁻, as an oxidant", "H₂O₂ with NH₃, as an oxidant", "H₂O₂ with HCl, as an oxidant", "peracetic acid with HF, as an oxidant", "H₂SO₅, as an oxidant", "HOCl, as an oxidant", "ClO⁻, as an oxidant", "Cl₂, as an oxidant", "Br₂, as an oxidant"], "about": "The products' complex is the lowest oxidised form that was found, which may lie further steps beyond the last saddle."}, {"for": ["HOCl, as an oxidant", "ClO⁻, as an oxidant"], "about": "The search sought only the transfer of the oxidant's O, and not of its Cl, which may be much faster."}], "members": [{"member": "water", "note": "Direct.", "ωB97M-V": 194.4, "PBE0-D3(BJ)": 195.4, "r²SCAN-D4": 197.2, "LC-ωPBE-D3(BJ)": 207.0, "CCSD(T)": 211.4, "ωB97M-V in C-PCM": 205.0}, {"member": "OH⁻", "note": "Direct.", "ωB97M-V": 121.0, "PBE0-D3(BJ)": 125.1, "r²SCAN-D4": 127.5, "LC-ωPBE-D3(BJ)": 135.7, "CCSD(T)": 127.1, "ωB97M-V in C-PCM": 116.8}, {"member": "H₃O⁺ (hydrolysis)", "note": "Direct.", "ωB97M-V": 204.9, "PBE0-D3(BJ)": 198.6, "r²SCAN-D4": 190.6, "LC-ωPBE-D3(BJ)": 210.9, "ωB97M-V in C-PCM": 207.7}, {"member": "HF", "note": "Direct.", "ωB97M-V": 173.9, "PBE0-D3(BJ)": 172.6, "r²SCAN-D4": 169.3, "LC-ωPBE-D3(BJ)": 180.8, "CCSD(T)": 192.5, "ωB97M-V in C-PCM": 182.8}, {"member": "F⁻", "note": "Direct.", "ωB97M-V": 168.5, "PBE0-D3(BJ)": 174.1, "r²SCAN-D4": 174.2, "LC-ωPBE-D3(BJ)": 187.6, "CCSD(T)": 187.1, "ωB97M-V in C-PCM": 164.7}, {"member": "HF₂⁻", "note": "Direct.", "ωB97M-V": 169.4, "PBE0-D3(BJ)": 172.0, "r²SCAN-D4": 164.1, "LC-ωPBE-D3(BJ)": 182.6, "CCSD(T)": 190.7, "ωB97M-V in C-PCM": 172.1}, {"member": "two HF", "note": "Direct. Its zero leaves out the coming together of HF and HF from a dilute bath, whose free energy is +4 kJ/mol by ωB97M-V at 1 mol/L, from three waters round each.", "ωB97M-V": 178.8, "PBE0-D3(BJ)": 181.7, "r²SCAN-D4": 171.8, "LC-ωPBE-D3(BJ)": 188.5, "ωB97M-V in C-PCM": 196.6}, {"member": "H₂F₃⁻", "note": "Direct.", "ωB97M-V": 168.8, "PBE0-D3(BJ)": 172.2, "r²SCAN-D4": 160.7, "LC-ωPBE-D3(BJ)": 181.5, "ωB97M-V in C-PCM": 179.9}, {"member": "HF with H₃O⁺", "note": "Dissociative. Its zero leaves out the coming together of HF and H₃O⁺ from a dilute bath, whose free energy is +21 kJ/mol by ωB97M-V at 1 mol/L, from three waters round each.", "ωB97M-V": 187.1, "PBE0-D3(BJ)": 186.0, "r²SCAN-D4": 178.3, "LC-ωPBE-D3(BJ)": 190.8, "ωB97M-V in C-PCM": 190.4}, {"member": "F⁻ with NH₄⁺", "note": "Direct. Its zero leaves out the coming together of F⁻ and NH₄⁺ from a dilute bath, whose free energy is −6 kJ/mol by ωB97M-V at 1 mol/L, from three waters round each.", "ωB97M-V": 180.8, "PBE0-D3(BJ)": 185.2, "r²SCAN-D4": 186.5, "LC-ωPBE-D3(BJ)": 198.5, "ωB97M-V in C-PCM": 177.7}, {"member": "HF₂⁻ with NH₄⁺", "note": "Direct. Its zero leaves out the coming together of HF₂⁻ and NH₄⁺ from a dilute bath, whose free energy is +11 kJ/mol by ωB97M-V at 1 mol/L, from three waters round each.", "ωB97M-V": 165.0, "PBE0-D3(BJ)": 165.9, "r²SCAN-D4": 163.1, "LC-ωPBE-D3(BJ)": 175.3, "ωB97M-V in C-PCM": 171.2}, {"member": "HF with HCl", "note": "Direct. Its zero leaves out the coming together of Cl⁻, H₃O⁺ and HF from a dilute bath, whose free energy is +45 kJ/mol by ωB97M-V at 1 mol/L, from three waters round each.", "ωB97M-V": 172.9, "PBE0-D3(BJ)": 170.7, "r²SCAN-D4": 163.7, "LC-ωPBE-D3(BJ)": 178.8, "ωB97M-V in C-PCM": 172.2}, {"member": "HF with acetic acid", "note": "Direct. Its zero leaves out the coming together of C₂H₄O₂ and HF from a dilute bath, whose free energy is +5 kJ/mol by ωB97M-V at 1 mol/L, from three waters round each.", "ωB97M-V": 167.1, "PBE0-D3(BJ)": 167.2, "r²SCAN-D4": 161.4, "LC-ωPBE-D3(BJ)": 173.4, "ωB97M-V in C-PCM": 181.1}, {"member": "water, helped by HF", "note": "Direct.", "ωB97M-V": 182.9, "PBE0-D3(BJ)": 185.0, "r²SCAN-D4": 177.2, "LC-ωPBE-D3(BJ)": 190.6, "ωB97M-V in C-PCM": 194.6}, {"member": "water, helped by F⁻", "note": "Direct. Its record lists a doubt.", "ωB97M-V": 191.6, "PBE0-D3(BJ)": 189.8, "r²SCAN-D4": 191.3, "LC-ωPBE-D3(BJ)": 206.2, "ωB97M-V in C-PCM": 179.9}, {"member": "H₃PO₄", "note": "Direct.", "ωB97M-V": 186.0, "PBE0-D3(BJ)": 179.5, "r²SCAN-D4": 175.5, "LC-ωPBE-D3(BJ)": 191.2, "ωB97M-V in C-PCM": 193.9}, {"member": "water, helped by H₃PO₄", "note": "Direct.", "ωB97M-V": 207.1, "PBE0-D3(BJ)": 201.9, "r²SCAN-D4": 195.4, "LC-ωPBE-D3(BJ)": 210.8, "ωB97M-V in C-PCM": 215.8}, {"member": "HCl", "note": "Direct. Its zero leaves out the coming together of Cl⁻ and H₃O⁺ from a dilute bath, whose free energy is +22 kJ/mol by ωB97M-V at 1 mol/L, from three waters round each.", "ωB97M-V": 152.5, "PBE0-D3(BJ)": 151.7, "r²SCAN-D4": 154.5, "LC-ωPBE-D3(BJ)": 159.1, "ωB97M-V in C-PCM": 162.2}, {"member": "NH₃", "note": "Direct.", "ωB97M-V": 176.1, "PBE0-D3(BJ)": 168.6, "r²SCAN-D4": 172.7, "LC-ωPBE-D3(BJ)": 180.2, "ωB97M-V in C-PCM": 183.1}, {"member": "water, helped by NH₃", "note": "Direct.", "ωB97M-V": 154.0, "PBE0-D3(BJ)": 150.2, "r²SCAN-D4": 152.0, "LC-ωPBE-D3(BJ)": 160.0, "ωB97M-V in C-PCM": 160.3}, {"member": "water, helped by ethylenediamine", "note": "Direct. Its record lists a doubt.", "ωB97M-V": 141.0, "PBE0-D3(BJ)": 140.9, "r²SCAN-D4": 143.2, "LC-ωPBE-D3(BJ)": 150.5, "ωB97M-V in C-PCM": 149.2}, {"member": "OH⁻ with N(CH₃)₄⁺", "note": "Direct. Its zero leaves out the coming together of C₄H₁₂N⁺ and OH⁻ from a dilute bath, whose free energy is +6 kJ/mol by ωB97M-V at 1 mol/L, from three waters round each.", "ωB97M-V": 115.1, "PBE0-D3(BJ)": 112.7, "r²SCAN-D4": 117.7, "LC-ωPBE-D3(BJ)": 123.2, "ωB97M-V in C-PCM": 107.3}, {"member": "NH₂O⁻", "note": "Direct.", "ωB97M-V": 134.2, "PBE0-D3(BJ)": 140.5, "r²SCAN-D4": 129.7, "LC-ωPBE-D3(BJ)": 149.3, "ωB97M-V in C-PCM": 127.7}, {"member": "HO₂⁻, keeping its O–O bond", "note": "Direct. Its record lists a doubt.", "ωB97M-V": 132.1, "PBE0-D3(BJ)": 138.3, "r²SCAN-D4": 136.1, "LC-ωPBE-D3(BJ)": 151.0, "ωB97M-V in C-PCM": 124.9}, {"member": "H₂O₂, as an oxidant", "note": "Oxidation in several steps.", "ωB97M-V": 131.7, "PBE0-D3(BJ)": 115.7, "r²SCAN-D4": 87.9, "LC-ωPBE-D3(BJ)": 148.8, "CCSD(T)": 133.8, "ωB97M-V in C-PCM": 138.9}, {"member": "HO₂⁻, as an oxidant", "note": "Oxidation in several steps.", "ωB97M-V": 57.6, "PBE0-D3(BJ)": 50.1, "r²SCAN-D4": 46.1, "LC-ωPBE-D3(BJ)": 84.0, "CCSD(T)": 52.4, "ωB97M-V in C-PCM": 50.2}, {"member": "peracetic acid, as an oxidant", "note": "Oxidation in one step.", "ωB97M-V": 112.9, "PBE0-D3(BJ)": 98.6, "r²SCAN-D4": 70.9, "LC-ωPBE-D3(BJ)": 129.2, "CCSD(T)": 114.5, "ωB97M-V in C-PCM": 125.3}, {"member": "H₂O₂ with H₃O⁺, as an oxidant", "note": "Oxidation in one step. Its zero leaves out the coming together of H₂O₂ and H₃O⁺ from a dilute bath, whose free energy is +17 kJ/mol by ωB97M-V at 1 mol/L, from three waters round each. Its record lists a doubt.", "ωB97M-V": 137.4, "PBE0-D3(BJ)": 127.2, "LC-ωPBE-D3(BJ)": 154.5, "ωB97M-V in C-PCM": 146.6}, {"member": "H₂O₂ with HF, as an oxidant", "note": "Oxidation in one step. Its zero leaves out the coming together of HF and H₂O₂ from a dilute bath, whose free energy is +10 kJ/mol by ωB97M-V at 1 mol/L, from three waters round each.", "ωB97M-V": 118.4, "PBE0-D3(BJ)": 110.1, "r²SCAN-D4": 86.3, "LC-ωPBE-D3(BJ)": 134.4, "ωB97M-V in C-PCM": 127.5}, {"member": "H₂O₂ with F⁻, as an oxidant", "note": "Oxidation in several steps. Its zero leaves out the coming together of F⁻ and H₂O₂ from a dilute bath, whose free energy is −6 kJ/mol by ωB97M-V at 1 mol/L, from three waters round each.", "ωB97M-V": 112.1, "PBE0-D3(BJ)": 112.2, "r²SCAN-D4": 82.3, "LC-ωPBE-D3(BJ)": 156.1, "ωB97M-V in C-PCM": 102.4}, {"member": "H₂O₂ with NH₃, as an oxidant", "note": "Oxidation in several steps. Its zero leaves out the coming together of NH₃ and H₂O₂ from a dilute bath, whose free energy is +3 kJ/mol by ωB97M-V at 1 mol/L, from three waters round each. Its record lists a doubt.", "ωB97M-V": 78.0, "LC-ωPBE-D3(BJ)": 102.9, "ωB97M-V in C-PCM": 85.1}, {"member": "H₂O₂ with HCl, as an oxidant", "note": "Oxidation in one step. Its zero leaves out the coming together of Cl⁻, H₃O⁺ and H₂O₂ from a dilute bath, whose free energy is +42 kJ/mol by ωB97M-V at 1 mol/L, from three waters round each. Its record lists a doubt.", "ωB97M-V": 131.9, "PBE0-D3(BJ)": 123.4, "LC-ωPBE-D3(BJ)": 147.9, "ωB97M-V in C-PCM": 139.0}, {"member": "peracetic acid with HF, as an oxidant", "note": "Oxidation in one step. Its zero leaves out the coming together of C₂H₄O₃ and HF from a dilute bath, whose free energy is +7 kJ/mol by ωB97M-V at 1 mol/L, from three waters round each.", "ωB97M-V": 111.1, "PBE0-D3(BJ)": 97.4, "r²SCAN-D4": 71.1, "LC-ωPBE-D3(BJ)": 128.9, "ωB97M-V in C-PCM": 117.7}, {"member": "H₂SO₅, as an oxidant", "note": "Oxidation in one step. Its zero leaves out the coming together of HSO₅⁻ and H₃O⁺ from a dilute bath, whose free energy is +20 kJ/mol by ωB97M-V at 1 mol/L, from three waters round each.", "ωB97M-V": 130.4, "PBE0-D3(BJ)": 108.9, "r²SCAN-D4": 78.2, "LC-ωPBE-D3(BJ)": 147.2, "ωB97M-V in C-PCM": 142.1}, {"member": "HOCl, as an oxidant", "note": "Oxidation in one step.", "ωB97M-V": 103.0, "PBE0-D3(BJ)": 86.5, "r²SCAN-D4": 67.2, "LC-ωPBE-D3(BJ)": 118.5, "ωB97M-V in C-PCM": 118.7}, {"member": "ClO⁻, as an oxidant", "note": "Oxidation in one step.", "ωB97M-V": 57.2, "PBE0-D3(BJ)": 50.1, "r²SCAN-D4": 31.3, "LC-ωPBE-D3(BJ)": 78.6, "ωB97M-V in C-PCM": 55.5}, {"member": "Cl₂, as an oxidant", "note": "Oxidation in one step.", "ωB97M-V": 103.7, "PBE0-D3(BJ)": 80.1, "r²SCAN-D4": 68.9, "LC-ωPBE-D3(BJ)": 119.3, "ωB97M-V in C-PCM": 112.1}, {"member": "Br₂, as an oxidant", "note": "Oxidation in one step.", "ωB97M-V": 109.6, "PBE0-D3(BJ)": 81.1, "r²SCAN-D4": 69.4, "LC-ωPBE-D3(BJ)": 124.9, "ωB97M-V in C-PCM": 111.9}]}, {"quantity": "the path's highest free energy above the separate reactants at 25 °C, in kJ/mol", "methods_and_checks": ["Each cluster is a free molecule, whose name gives the bond that breaks after a dash, or as atoms 1 and 2 of its SMILES, and one step's rate isn't a film's etch rate. The functionals' values are def2-TZVPD single points by PySCF 2.15.1, in SMD water unless another continuum is named, on B3LYP-D4's structures, which a learned potential proposed, and with B3LYP-D4's vibrations. Any CCSD(T) is Psi4 1.11's DLPNO, with MP2's correction to the basis limit and ωB97M-V's solvation. The separate reactants are the cluster alone, and the etchant with its waters, each at 1 mol/L but for water, which is pure. Every method's barrier is along the path whose top is the lowest found by ωB97M-V, though it may start from a minimum beside that path, and every method's highest free energy is on that same path, which needn't be the lowest by the other methods. These calculations missed their check against measurements. ωB97M-V's barriers are 13 kJ/mol (17%) off on average for molecules in water, and order 49 of 53 clearly different pairs rightly, but its differences are about as far off as the measured ones are large. Against films' etch rates it's 27 kJ/mol (30%) off for Si, Ge and their compounds, and 44 (54%) too low for metals' oxides. It orders only 24 of 35 clear pairs of films rightly, and wrongly makes nitride faster than silica in dilute HF, and Ge slower than Si in H₂O₂.", {"for": ["OH⁻", "H₃O⁺ (hydrolysis)", "water, helped by HF", "water, helped by F⁻", "water, helped by H₃PO₄", "water, helped by NH₃", "water, helped by ethylenediamine", "OH⁻ with N(CH₃)₄⁺"], "about": "Water's own path also runs in such a bath, so a barrier above water's doesn't mean that this etchant slows the step."}, {"for": ["two HF", "HF with H₃O⁺", "F⁻ with NH₄⁺", "HF₂⁻ with NH₄⁺", "HF with HCl", "HF with acetic acid", "HCl", "OH⁻ with N(CH₃)₄⁺", "H₂O₂ with H₃O⁺, as an oxidant", "H₂O₂ with HF, as an oxidant", "H₂O₂ with F⁻, as an oxidant", "H₂O₂ with NH₃, as an oxidant", "H₂O₂ with HCl, as an oxidant", "peracetic acid with HF, as an oxidant", "H₂SO₅, as an oxidant"], "about": "The etchant's parts start together, and the cost of bringing them together from a dilute bath is left out."}, {"for": ["H₂O₂, as an oxidant", "HO₂⁻, as an oxidant", "peracetic acid, as an oxidant", "H₂O₂ with H₃O⁺, as an oxidant", "H₂O₂ with HF, as an oxidant", "H₂O₂ with F⁻, as an oxidant", "H₂O₂ with NH₃, as an oxidant", "H₂O₂ with HCl, as an oxidant", "peracetic acid with HF, as an oxidant", "H₂SO₅, as an oxidant"], "about": "In our oxidations by peroxides, ωB97M-V is on average 14 kJ/mol (about 12% of the barrier) above CCSD(T) at 100 highest saddles whose O–O is over 1.7 Å, by up to 49, but on average level with it at 292 shorter ones. So a barrier with a long O–O is probably too high, and its choice between two mechanisms with unlike O–O lengths is unreliable."}, {"for": ["H₂O₂, as an oxidant", "HO₂⁻, as an oxidant", "peracetic acid, as an oxidant", "H₂O₂ with H₃O⁺, as an oxidant", "H₂O₂ with HF, as an oxidant", "H₂O₂ with F⁻, as an oxidant", "H₂O₂ with NH₃, as an oxidant", "H₂O₂ with HCl, as an oxidant", "peracetic acid with HF, as an oxidant", "H₂SO₅, as an oxidant", "HOCl, as an oxidant", "ClO⁻, as an oxidant", "Cl₂, as an oxidant", "Br₂, as an oxidant"], "about": "The products' complex is the lowest oxidised form that was found, which may lie further steps beyond the last saddle."}, {"for": ["HOCl, as an oxidant", "ClO⁻, as an oxidant"], "about": "The search sought only the transfer of the oxidant's O, and not of its Cl, which may be much faster."}], "members": [{"member": "water", "ωB97M-V": 194.4, "PBE0-D3(BJ)": 195.4, "r²SCAN-D4": 197.2, "LC-ωPBE-D3(BJ)": 207.0, "CCSD(T)": 211.4, "ωB97M-V in C-PCM": 205.0}, {"member": "OH⁻", "ωB97M-V": 121.0, "PBE0-D3(BJ)": 125.1, "r²SCAN-D4": 127.5, "LC-ωPBE-D3(BJ)": 135.7, "CCSD(T)": 127.1, "ωB97M-V in C-PCM": 116.8}, {"member": "H₃O⁺ (hydrolysis)", "ωB97M-V": 204.9, "PBE0-D3(BJ)": 198.6, "r²SCAN-D4": 190.6, "LC-ωPBE-D3(BJ)": 210.9, "ωB97M-V in C-PCM": 207.7}, {"member": "HF", "ωB97M-V": 173.9, "PBE0-D3(BJ)": 172.6, "r²SCAN-D4": 169.3, "LC-ωPBE-D3(BJ)": 180.8, "CCSD(T)": 192.5, "ωB97M-V in C-PCM": 182.8}, {"member": "F⁻", "ωB97M-V": 168.5, "PBE0-D3(BJ)": 174.1, "r²SCAN-D4": 174.2, "LC-ωPBE-D3(BJ)": 187.6, "CCSD(T)": 187.1, "ωB97M-V in C-PCM": 164.7}, {"member": "HF₂⁻", "ωB97M-V": 169.4, "PBE0-D3(BJ)": 172.0, "r²SCAN-D4": 164.1, "LC-ωPBE-D3(BJ)": 182.6, "CCSD(T)": 190.7, "ωB97M-V in C-PCM": 172.1}, {"member": "two HF", "ωB97M-V": 178.8, "PBE0-D3(BJ)": 181.7, "r²SCAN-D4": 171.8, "LC-ωPBE-D3(BJ)": 188.5, "ωB97M-V in C-PCM": 196.6}, {"member": "H₂F₃⁻", "ωB97M-V": 168.8, "PBE0-D3(BJ)": 172.2, "r²SCAN-D4": 160.7, "LC-ωPBE-D3(BJ)": 181.5, "ωB97M-V in C-PCM": 179.9}, {"member": "HF with H₃O⁺", "ωB97M-V": 187.1, "PBE0-D3(BJ)": 186.0, "r²SCAN-D4": 178.3, "LC-ωPBE-D3(BJ)": 190.8, "ωB97M-V in C-PCM": 190.4}, {"member": "F⁻ with NH₄⁺", "ωB97M-V": 180.8, "PBE0-D3(BJ)": 185.2, "r²SCAN-D4": 186.5, "LC-ωPBE-D3(BJ)": 198.5, "ωB97M-V in C-PCM": 177.7}, {"member": "HF₂⁻ with NH₄⁺", "ωB97M-V": 165.0, "PBE0-D3(BJ)": 165.9, "r²SCAN-D4": 163.1, "LC-ωPBE-D3(BJ)": 175.3, "ωB97M-V in C-PCM": 171.2}, {"member": "HF with HCl", "ωB97M-V": 172.9, "PBE0-D3(BJ)": 170.7, "r²SCAN-D4": 163.7, "LC-ωPBE-D3(BJ)": 178.8, "ωB97M-V in C-PCM": 172.2}, {"member": "HF with acetic acid", "ωB97M-V": 167.1, "PBE0-D3(BJ)": 167.2, "r²SCAN-D4": 161.4, "LC-ωPBE-D3(BJ)": 173.4, "ωB97M-V in C-PCM": 181.1}, {"member": "water, helped by HF", "ωB97M-V": 182.9, "PBE0-D3(BJ)": 185.0, "r²SCAN-D4": 177.2, "LC-ωPBE-D3(BJ)": 190.6, "ωB97M-V in C-PCM": 194.6}, {"member": "water, helped by F⁻", "ωB97M-V": 191.6, "PBE0-D3(BJ)": 189.8, "r²SCAN-D4": 191.3, "LC-ωPBE-D3(BJ)": 206.2, "ωB97M-V in C-PCM": 179.9}, {"member": "H₃PO₄", "ωB97M-V": 186.0, "PBE0-D3(BJ)": 179.5, "r²SCAN-D4": 175.5, "LC-ωPBE-D3(BJ)": 191.2, "ωB97M-V in C-PCM": 193.9}, {"member": "water, helped by H₃PO₄", "ωB97M-V": 207.1, "PBE0-D3(BJ)": 201.9, "r²SCAN-D4": 195.4, "LC-ωPBE-D3(BJ)": 210.8, "ωB97M-V in C-PCM": 215.8}, {"member": "HCl", "ωB97M-V": 152.5, "PBE0-D3(BJ)": 151.7, "r²SCAN-D4": 154.5, "LC-ωPBE-D3(BJ)": 159.1, "ωB97M-V in C-PCM": 162.2}, {"member": "NH₃", "ωB97M-V": 176.1, "PBE0-D3(BJ)": 168.6, "r²SCAN-D4": 172.7, "LC-ωPBE-D3(BJ)": 180.2, "ωB97M-V in C-PCM": 183.1}, {"member": "water, helped by NH₃", "ωB97M-V": 154.0, "PBE0-D3(BJ)": 150.2, "r²SCAN-D4": 152.0, "LC-ωPBE-D3(BJ)": 160.0, "ωB97M-V in C-PCM": 160.3}, {"member": "water, helped by ethylenediamine", "ωB97M-V": 141.0, "PBE0-D3(BJ)": 140.9, "r²SCAN-D4": 143.2, "LC-ωPBE-D3(BJ)": 150.5, "ωB97M-V in C-PCM": 149.2}, {"member": "OH⁻ with N(CH₃)₄⁺", "ωB97M-V": 115.1, "PBE0-D3(BJ)": 112.7, "r²SCAN-D4": 117.7, "LC-ωPBE-D3(BJ)": 123.2, "ωB97M-V in C-PCM": 107.3}, {"member": "NH₂O⁻", "ωB97M-V": 134.2, "PBE0-D3(BJ)": 140.5, "r²SCAN-D4": 129.7, "LC-ωPBE-D3(BJ)": 149.3, "ωB97M-V in C-PCM": 127.7}, {"member": "HO₂⁻, keeping its O–O bond", "ωB97M-V": 132.1, "PBE0-D3(BJ)": 138.3, "r²SCAN-D4": 136.1, "LC-ωPBE-D3(BJ)": 151.0, "ωB97M-V in C-PCM": 124.9}, {"member": "H₂O₂, as an oxidant", "ωB97M-V": 131.7, "PBE0-D3(BJ)": 115.7, "r²SCAN-D4": 87.9, "LC-ωPBE-D3(BJ)": 148.8, "CCSD(T)": 133.8, "ωB97M-V in C-PCM": 138.9}, {"member": "HO₂⁻, as an oxidant", "ωB97M-V": 57.6, "PBE0-D3(BJ)": 50.1, "r²SCAN-D4": 46.1, "LC-ωPBE-D3(BJ)": 84.0, "CCSD(T)": 52.4, "ωB97M-V in C-PCM": 50.2}, {"member": "peracetic acid, as an oxidant", "ωB97M-V": 112.9, "PBE0-D3(BJ)": 98.6, "r²SCAN-D4": 70.9, "LC-ωPBE-D3(BJ)": 129.2, "CCSD(T)": 114.5, "ωB97M-V in C-PCM": 125.3}, {"member": "H₂O₂ with H₃O⁺, as an oxidant", "ωB97M-V": 137.4, "PBE0-D3(BJ)": 127.2, "LC-ωPBE-D3(BJ)": 154.5, "ωB97M-V in C-PCM": 146.6}, {"member": "H₂O₂ with HF, as an oxidant", "ωB97M-V": 118.4, "PBE0-D3(BJ)": 110.1, "r²SCAN-D4": 86.3, "LC-ωPBE-D3(BJ)": 134.4, "ωB97M-V in C-PCM": 127.5}, {"member": "H₂O₂ with F⁻, as an oxidant", "ωB97M-V": 112.1, "PBE0-D3(BJ)": 112.2, "r²SCAN-D4": 82.3, "LC-ωPBE-D3(BJ)": 156.1, "ωB97M-V in C-PCM": 102.4}, {"member": "H₂O₂ with NH₃, as an oxidant", "ωB97M-V": 78.0, "LC-ωPBE-D3(BJ)": 102.9, "ωB97M-V in C-PCM": 85.1}, {"member": "H₂O₂ with HCl, as an oxidant", "ωB97M-V": 131.9, "PBE0-D3(BJ)": 123.4, "LC-ωPBE-D3(BJ)": 147.9, "ωB97M-V in C-PCM": 139.0}, {"member": "peracetic acid with HF, as an oxidant", "ωB97M-V": 111.1, "PBE0-D3(BJ)": 97.4, "r²SCAN-D4": 71.1, "LC-ωPBE-D3(BJ)": 128.9, "ωB97M-V in C-PCM": 117.7}, {"member": "H₂SO₅, as an oxidant", "ωB97M-V": 130.4, "PBE0-D3(BJ)": 108.9, "r²SCAN-D4": 78.2, "LC-ωPBE-D3(BJ)": 147.2, "ωB97M-V in C-PCM": 142.1}, {"member": "HOCl, as an oxidant", "ωB97M-V": 103.0, "PBE0-D3(BJ)": 86.5, "r²SCAN-D4": 67.2, "LC-ωPBE-D3(BJ)": 118.5, "ωB97M-V in C-PCM": 118.7}, {"member": "ClO⁻, as an oxidant", "ωB97M-V": 57.2, "PBE0-D3(BJ)": 50.1, "r²SCAN-D4": 31.3, "LC-ωPBE-D3(BJ)": 78.6, "ωB97M-V in C-PCM": 55.5}, {"member": "Cl₂, as an oxidant", "ωB97M-V": 103.7, "PBE0-D3(BJ)": 80.1, "r²SCAN-D4": 68.9, "LC-ωPBE-D3(BJ)": 119.3, "ωB97M-V in C-PCM": 112.1}, {"member": "Br₂, as an oxidant", "ωB97M-V": 109.6, "PBE0-D3(BJ)": 81.1, "r²SCAN-D4": 69.4, "LC-ωPBE-D3(BJ)": 124.9, "ωB97M-V in C-PCM": 111.9}]}, {"quantity": "the free energy of the whole reaction with the neutral reagent, between separate molecules with no explicit water at 25 °C, in kJ/mol", "methods_and_checks": ["Each cluster is a free molecule, whose name gives the bond that breaks after a dash, or as atoms 1 and 2 of its SMILES, and one step's rate isn't a film's etch rate. The functionals' values are def2-TZVPD single points by PySCF 2.15.1, in SMD water unless another continuum is named, on B3LYP-D4's structures, which a learned potential proposed, and with B3LYP-D4's vibrations. Any CCSD(T) is Psi4 1.11's DLPNO, with MP2's correction to the basis limit and ωB97M-V's solvation. The separate reactants are the cluster alone, and the etchant with its waters, each at 1 mol/L but for water, which is pure.", "Against eight measured equilibria, ωB97M-V's net reactions are 28 kJ/mol (109%) too favourable for the four in which HF replaces a borate's OH, and 6 (47%) off on average for the rest.", {"for": ["HF"], "about": "Against the NBS tables (Wagman et al., J. Phys. Chem. Ref. Data 11, Suppl. 2, 1982), ωB97M-V in SMD hydrates a lone HF 14 kJ/mol (43%) too weakly, and a water 4 kJ/mol (16%) too strongly, which by itself makes the side with HF too high."}], "members": [{"member": "water", "ωB97M-V": -3.8, "PBE0-D3(BJ)": 12.1, "r²SCAN-D4": 2.0, "LC-ωPBE-D3(BJ)": 5.4, "CCSD(T)": 4.0, "ωB97M-V in C-PCM": -3.7}, {"member": "HF", "ωB97M-V": -35.2, "PBE0-D3(BJ)": -17.0, "r²SCAN-D4": -30.0, "LC-ωPBE-D3(BJ)": -25.3, "CCSD(T)": -23.0, "ωB97M-V in C-PCM": -32.1}, {"member": "H₃PO₄", "ωB97M-V": -17.7, "PBE0-D3(BJ)": -0.7, "r²SCAN-D4": -8.5, "LC-ωPBE-D3(BJ)": -10.1, "CCSD(T)": -10.5, "ωB97M-V in C-PCM": -14.7}, {"member": "HCl", "ωB97M-V": -57.5, "PBE0-D3(BJ)": -46.0, "r²SCAN-D4": -50.9, "LC-ωPBE-D3(BJ)": -46.6, "CCSD(T)": -50.8, "ωB97M-V in C-PCM": -52.3}, {"member": "NH₃", "ωB97M-V": 24.3, "PBE0-D3(BJ)": 36.1, "r²SCAN-D4": 29.9, "LC-ωPBE-D3(BJ)": 31.3, "CCSD(T)": 28.9, "ωB97M-V in C-PCM": 26.1}, {"member": "H₂O₂, as an oxidant", "ωB97M-V": -418.4, "PBE0-D3(BJ)": -397.1, "r²SCAN-D4": -407.7, "LC-ωPBE-D3(BJ)": -411.7, "CCSD(T)": -424.4, "ωB97M-V in C-PCM": -416.4}, {"member": "peracetic acid, as an oxidant", "ωB97M-V": -421.8, "PBE0-D3(BJ)": -398.1, "r²SCAN-D4": -401.6, "LC-ωPBE-D3(BJ)": -416.1, "CCSD(T)": -425.1, "ωB97M-V in C-PCM": -417.9}, {"member": "H₂SO₅, as an oxidant", "ωB97M-V": -440.6, "PBE0-D3(BJ)": -419.1, "r²SCAN-D4": -422.3, "LC-ωPBE-D3(BJ)": -437.4, "CCSD(T)": -444.2, "ωB97M-V in C-PCM": -437.7}, {"member": "HOCl, as an oxidant", "ωB97M-V": -333.6, "PBE0-D3(BJ)": -313.6, "r²SCAN-D4": -326.1, "LC-ωPBE-D3(BJ)": -330.9, "CCSD(T)": -333.9, "ωB97M-V in C-PCM": -334.5}, {"member": "Cl₂, as an oxidant", "ωB97M-V": -328.9, "PBE0-D3(BJ)": -316.2, "r²SCAN-D4": -323.8, "LC-ωPBE-D3(BJ)": -326.5, "CCSD(T)": -324.9, "ωB97M-V in C-PCM": -323.3}, {"member": "Br₂, as an oxidant", "ωB97M-V": -256.5, "PBE0-D3(BJ)": -245.6, "r²SCAN-D4": -250.1, "LC-ωPBE-D3(BJ)": -254.6, "CCSD(T)": -250.1, "ωB97M-V in C-PCM": -250.8}], "agreement": {"margin": 4.0, "all methods": {"on_each_member's_sign": {"agree": 9, "disagree": 0, "too_close_to_tell": 2}, "on_each_pair's_order": {"agree": 53, "disagree": 1, "too_close_to_tell": 1}}, "PBE0-D3(BJ) against ωB97M-V": {"on_each_member's_sign": {"agree": 9, "disagree": 0, "too_close_to_tell": 2}, "on_each_pair's_order": {"agree": 53, "disagree": 0, "too_close_to_tell": 2}, "mean_difference": 16.8, "mean_absolute_difference_as_percent_of_the_mean_size": 7.9, "mean_absolute_difference_in_changes_between_members_as_percent_of_their_mean_size": 2.5}, "r²SCAN-D4 against ωB97M-V": {"on_each_member's_sign": {"agree": 10, "disagree": 0, "too_close_to_tell": 1}, "on_each_pair's_order": {"agree": 53, "disagree": 0, "too_close_to_tell": 2}, "mean_difference": 9.15, "mean_absolute_difference_as_percent_of_the_mean_size": 4.3, "mean_absolute_difference_in_changes_between_members_as_percent_of_their_mean_size": 2.5}, "LC-ωPBE-D3(BJ) against ωB97M-V": {"on_each_member's_sign": {"agree": 10, "disagree": 0, "too_close_to_tell": 1}, "on_each_pair's_order": {"agree": 54, "disagree": 0, "too_close_to_tell": 1}, "mean_difference": 6.11, "mean_absolute_difference_as_percent_of_the_mean_size": 2.9, "mean_absolute_difference_in_changes_between_members_as_percent_of_their_mean_size": 1.7}, "CCSD(T) against ωB97M-V": {"on_each_member's_sign": {"agree": 10, "disagree": 0, "too_close_to_tell": 1}, "on_each_pair's_order": {"agree": 54, "disagree": 0, "too_close_to_tell": 1}, "mean_difference": 3.25, "mean_absolute_difference_as_percent_of_the_mean_size": 2.7, "mean_absolute_difference_in_changes_between_members_as_percent_of_their_mean_size": 3.0}, "ωB97M-V in C-PCM against ωB97M-V": {"on_each_member's_sign": {"agree": 10, "disagree": 0, "too_close_to_tell": 1}, "on_each_pair's_order": {"agree": 54, "disagree": 0, "too_close_to_tell": 1}, "mean_difference": 2.95, "mean_absolute_difference_as_percent_of_the_mean_size": 1.5, "mean_absolute_difference_in_changes_between_members_as_percent_of_their_mean_size": 1.1}}}]}